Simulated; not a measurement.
{"formula": "Zn2SnO4", "space_group": "P4_122", "property": "a dopant's or impurity's charge states, levels and formation energy", "of": {"defect": "interstitial Fe"}, "series": ["Guests between the atoms in Zn2SnO4 (P4_122)", "Fe between the atoms in different crystals"], "results": {"r²SCAN": {"method": {"name": "r²SCAN supercell at one k-point, searched from several starting structures in PBEsol, corrected for its size, and set against HSE06's band edges, with the energies of the states that are stable or nearly so from a larger supercell of 280 atoms", "program": "VASP 6.6.1 for the supercells and the alignment of the band edges, and our DFT code for the host's permittivities, gap in HSE06 and competing phases, with our own scripts for the search, the relaxations and the size correction", "known_error": "As it's run here, against 10 measured levels of interstitials (all in Si or Ge), this method was 0.08 eV off on average, or 7% of the gap (18% at worst), where guessing mid-gap is 27% off. Any that it didn't find in the gap (2) count as at its edge. That passed our mark. The tests of the method as it's run here weren't blind: the calculation, and our rules for which values count, were refined after results on those cases had been seen, though nothing was fitted to them. Formation energies were checked only for 8 interstitial 3d metals in Si, and were 0.43 eV (16%) from measured ones on average, and mostly too low.", "formation_energies": "They are VASP's, all lowered by 0.27 eV, which is our DFT code's difference from it on single points at a charge of +3, each with its own elements. That is because VASP's PAW files here are lighter. At a charge of +4 the shifted energy still lies about 0.16 eV above our DFT code's."}, "values": {"host_band_gap_in_HSE06_eV": 3.27, "stable_charges": [4, 3, 2, 1], "further_charges_may_be_stable": true, "transition_levels": [{"charges": "+4/+3", "above_valence_band_eV": 0.41, "below_conduction_band_eV": 2.87}, {"charges": "+3/+2", "above_valence_band_eV": 2.3, "below_conduction_band_eV": 0.97}, {"charges": "+2/+1", "above_valence_band_eV": null, "below_conduction_band_eV": null}], "formation_energy_with_fermi_level_at_valence_band_top_eV": {"+5": -5.72, "+4": -6.01, "+2": -3.3, "+1": null}, "formation_energy_with_fermi_level_in_mid_gap_eV": -0.7, "growth_for_these_energies": {"favours_the_defect": "most", "chemical_potentials_from_elements_at_0_K_eV": {"Fe": -0.11}, "in_equilibrium_with": ["the phases into which the crystal would decompose, in its place", "elemental Sn", "solid Fe₃O₄ from the Materials Project", "solid SnO₂ from the Materials Project"]}, "unpaired_electrons": {"+4": null, "+3": 5, "+2": 4}, "capture_of_a_carrier": {"charge_before": 2, "captures": "hole", "zero_phonon_line_eV": 2.3, "relaxation_energy_eV": 1.41, "mean_phonon_energy_meV": null, "huang_rhys_factor": null, "classical_barrier_to_nonradiative_capture_eV": null, "emission_peak_if_radiative_eV": 0.89, "emission_width_at_300_K_eV": null}}, "bader_charges": {"method": "Bader's partition of r²SCAN's density in our DFT code, on VASP's structures and spins, in units of e. They are usually much smaller than formal charges.", "by_the_cell's_charge": {"+4": {"guest": 1.81, "nearest_neighbours": [{"element": "O", "count": 6, "mean_charge": -1.19, "in_the_perfect_crystal": -1.3}]}, "+3": {"guest": 1.87, "nearest_neighbours": [{"element": "O", "count": 6, "mean_charge": -1.29, "in_the_perfect_crystal": -1.3}]}, "+2": {"guest": 1.39, "nearest_neighbours": [{"element": "O", "count": 4, "mean_charge": -1.31, "in_the_perfect_crystal": -1.3}]}}}, "second_code": {"method": "Our DFT code repeated the stable states in r²SCAN as single points on VASP's structures and spins, with its own PAW files and its own energies of the elements. It then searched each for a lower electronic state, with the spin free and the atoms held. The structures, the band edges, any change in a larger supercell and any hydrogen-like estimate are taken from the first calculation, so those aren't checked.", "levels_above_valence_band": {"(+4/+3)": {"VASP_eV": 0.41, "dft_eV": 0.56, "difference_as_percent_of_the_gap": 4.9}, "(+3/+2)": {"VASP_eV": 2.3, "dft_eV": 2.38, "difference_as_percent_of_the_gap": 2.4}}, "formation_energy_from_the_elements_in_mid_gap": {"dft_eV": -0.81, "difference_as_percent": -50.1}, "search_by_charge": {"+4": "It found no state more than 0.05 eV lower.", "+3": "It found no state more than 0.05 eV lower.", "+2": "It found no state more than 0.05 eV lower."}}}, "HSE06": {"method": {"name": "HSE06 supercell at one k-point, with the atoms relaxed from where r²SCAN left them after a search in PBEsol, and also from where the other hybrid did, and corrected for its size, with r²SCAN's changes of energy in a larger supercell of 280 atoms", "program": "Our DFT code, after the semilocal runs in VASP 6.6.1, with our own scripts for the search, the relaxations and the size correction", "known_error": "As it's run here, against 9 measured levels of interstitials (all in Si or Ge), this method was 0.13 eV off on average, or 12% of the gap (28% at worst), where guessing mid-gap is 26% off. Any that it didn't find in the gap (2) count as at its edge. That missed our pass mark, since it lacked over a fifth of the levels. It gave no value for 1 more. The tests of the method as it's run here weren't blind: the calculation, and our rules for which values count, were refined after results on those cases had been seen, though nothing was fitted to them."}, "values": {"host_band_gap_eV": 3.31, "stable_charges": null, "transition_levels": [{"charges": "+3/+2", "above_valence_band_eV": 2.17, "below_conduction_band_eV": 1.14}, {"charges": "+2/+1", "above_valence_band_eV": null, "below_conduction_band_eV": null}, {"charges": "+1/0", "above_valence_band_eV": null, "below_conduction_band_eV": null}], "capture_of_a_carrier": {"charge_before": 2, "captures": "hole", "zero_phonon_line_eV": 2.17, "relaxation_energy_eV": 1.63, "mean_phonon_energy_meV": null, "huang_rhys_factor": null, "classical_barrier_to_nonradiative_capture_eV": null, "emission_peak_if_radiative_eV": null, "emission_width_at_300_K_eV": null}}}, "DD-RSH-CAM": {"method": {"name": "DD-RSH-CAM supercell at one k-point, with the atoms relaxed from where r²SCAN left them after a search in PBEsol, and also from where the other hybrid did, and corrected for its size, with r²SCAN's changes of energy in a larger supercell of 280 atoms", "program": "Our DFT code, after the semilocal runs in VASP 6.6.1, with our own scripts for the search, the relaxations and the size correction", "known_error": "As it's run here, against 9 measured levels of interstitials (all in Si or Ge), this method was 0.23 eV off on average, or 20% of the gap (54% at worst), and mostly too high, where guessing mid-gap is 26% off. Any that it didn't find in the gap (2) count as at its edge. That missed our pass mark, since it lacked over a fifth of the levels. It gave no value for 1 more. The tests of the method as it's run here weren't blind: the calculation, and our rules for which values count, were refined after results on those cases had been seen, though nothing was fitted to them."}, "values": {"host_band_gap_eV": 4.78, "stable_charges": null, "transition_levels": [{"charges": "+3/+2", "above_valence_band_eV": 3.7, "below_conduction_band_eV": 1.08}, {"charges": "+2/+1", "above_valence_band_eV": null, "below_conduction_band_eV": null}, {"charges": "+1/0", "above_valence_band_eV": null, "below_conduction_band_eV": null}]}}}, "formation_energy_from_the_elements_in_mid_gap": {"about": "The guest comes from its element at 0 K, and any atom that it replaces returns to its own, so no compound limits their chemical potentials. The Fermi level is in the middle of HSE06's gap, and each method has its own lowest charge there. The elements have r²SCAN's structures and magnetic orders in each method, but for weak moments and moves worth under 0.05 eV, and any change that r²SCAN found in a larger supercell is added in each. Unless it's noted otherwise, the r²SCAN and rev-vdW-DF2 values are VASP's, shifted by our DFT code's difference from it on single points in r²SCAN. The HSE06 value comes from the same code and supercells as its levels, with no dispersion forces. The rev-vdW-DF2 value comes from single points in VASP on r²SCAN's structures and spins, at each charge within 0.5 eV of the lowest in r²SCAN. HSE06's and rev-vdW-DF2's formation energies haven't been checked against measurements. The shift of VASP's values is 0.27 eV downwards.", "r²SCAN": {"program": "VASP, shifted towards our DFT code", "charge": 3, "energy_eV": -0.81}, "HSE06": {"no_value": "It isn't settled in this method."}, "rev-vdW-DF2": {"program": "VASP, shifted towards our DFT code", "charge": 3, "energy_eV": 0.06}, "agreement": {"on_the_sign": "too near zero to tell", "spread_eV": 0.87, "spread_as_percent_of_the_mean_size": 200}}, "explaining_quantities": {"about": "These are for the first supercell, and the charges that came out stable, except those whose energy is only an estimate. Each functional relaxes from the last one's structure, and stops once it's predicted to gain under 8 meV more (16 in r²SCAN, after its first step), so distances may be a few hundredths of an Å off its own minimum, or still the last one's. One k-point can split bonds that should be equal, by as much as 6% for a soft centre in a narrow gap, and so a splitting of that size doesn't show a real distortion. A guest's move off its site may be false too. Orbitals are Kohn–Sham ones at the supercell's one k-point, which misses the band edges, and count from that functional's own valence-band top with no correction for the cell's charge, so they aren't transition levels. The nearest atoms needn't all be bonded.", "host_band_edges_on_r²SCAN's_structure_with_the_mean_potentials_aligned": {"r²SCAN": {"valence_band_top_eV": 0.0, "conduction_band_bottom_eV": 2.01}, "HSE06": {"valence_band_top_eV": -0.96, "conduction_band_bottom_eV": 2.31}}, "host_static_permittivity_in_r²SCAN_principal_values": [10.9, 10.9, 10.9], "r²SCAN": {"moments_and_shares": "within VASP's atomic spheres", "by_charge": {"+4": {"is_settled": false, "nearest_atoms_Å": {"O": [1.86, 1.88, 1.9, 1.95, 1.96, 1.96]}, "largest_move_of_a_host_atom_Å": 2.78, "the_cell's_moment_μB": 2, "moment_on_the_guest_μB": 1.89, "highest_filled_orbital": {"eV": 0.01, "percent_on_the_guest": 57}, "lowest_empty_orbital": {"eV": 1.09, "percent_on_the_guest": 84}}, "+3": {"nearest_atoms_Å": {"O": [1.96, 2.03, 2.05, 2.05, 2.06, 2.08]}, "largest_move_of_a_host_atom_Å": 2.79, "the_cell's_moment_μB": 5, "moment_on_the_guest_μB": 4.13, "highest_filled_orbital": {"eV": 0.11, "percent_on_the_guest": 30}, "lowest_empty_orbital": {"eV": 1.83, "percent_on_the_guest": 90}}, "+2": {"nearest_atoms_Å": {"O": [1.97, 1.97, 2.03, 2.09]}, "largest_move_of_a_host_atom_Å": 1.37, "the_cell's_moment_μB": 4, "moment_on_the_guest_μB": 3.59, "highest_filled_orbital": {"eV": 1.82, "percent_on_the_guest": 83}, "lowest_empty_orbital": {"eV": 2.66, "percent_on_the_guest": 1}}}}, "HSE06": {"moments_and_shares": "Hirshfeld's and Voronoi's, in our DFT code", "by_charge": {"+3": {"is_settled": false, "nearest_atoms_Å": {"O": [1.96, 2.03, 2.04, 2.04, 2.05, 2.08]}, "largest_move_of_a_host_atom_Å": 2.79, "the_cell's_moment_μB": 5, "moment_on_the_guest_μB": 4.22, "highest_filled_orbital": {"eV": 0.02, "percent_on_the_guest": 12}, "lowest_empty_orbital": {"eV": 3.83, "percent_on_the_guest": 58}}, "+2": {"is_settled": false, "nearest_atoms_Å": {"O": [1.98, 1.98, 2.05, 2.08]}, "largest_move_of_a_host_atom_Å": 1.38, "the_cell's_moment_μB": 4, "moment_on_the_guest_μB": 3.6, "highest_filled_orbital": {"eV": 1.56, "percent_on_the_guest": 78}, "lowest_empty_orbital": {"eV": 3.97, "percent_on_the_guest": 1}}}}, "DD-RSH-CAM": {"moments_and_shares": "Hirshfeld's and Voronoi's, in our DFT code", "by_charge": {"+5": {"is_settled": false, "nearest_atoms_Å": {"O": [1.95, 1.95, 2.01, 2.04, 2.04, 2.16]}, "largest_move_of_a_host_atom_Å": 2.79, "the_cell's_moment_μB": 3, "moment_on_the_guest_μB": 4.41, "highest_filled_orbital": {"eV": 0.07, "percent_on_the_guest": 0}, "lowest_empty_orbital": {"eV": 3.6, "percent_on_the_guest": 1}}, "+3": {"is_settled": false, "nearest_atoms_Å": {"O": [1.96, 2.03, 2.03, 2.04, 2.05, 2.06]}, "largest_move_of_a_host_atom_Å": 2.79, "the_cell's_moment_μB": 5, "moment_on_the_guest_μB": 4.42, "highest_filled_orbital": {"eV": -0.02, "percent_on_the_guest": 0}, "lowest_empty_orbital": {"eV": 5.42, "percent_on_the_guest": 0}}, "+2": {"is_settled": false, "nearest_atoms_Å": {"O": [2.0, 2.0, 2.07, 2.08]}, "largest_move_of_a_host_atom_Å": 1.37, "the_cell's_moment_μB": 4, "moment_on_the_guest_μB": 3.71, "highest_filled_orbital": {"eV": 1.32, "percent_on_the_guest": 76}, "lowest_empty_orbital": {"eV": 5.46, "percent_on_the_guest": 1}}}}}, "structure": {"host": {"relaxed_in": "r²SCAN", "relaxed_by": "our DFT code", "cell": {"a": 6.133, "c": 8.615}, "sites": [["Zn", "4a", 0, 0.225, 0], ["Zn", "4c", 0.2538, 0.2538, 0.375], ["Sn", "4b", 0.5, 0.2339, 0], ["O", "8d", 0.0103, 0.2554, 0.7561], ["O", "8d", 0.2574, 0.4776, 0.9901]], "starting_structure": "a calculated one from the Alexandria database"}, "defect_in_r²SCAN": {"supercell_vectors_Å": [[6.133, 6.133, -8.615], [6.133, -6.133, -8.615], [-6.133, 6.133, -8.615]], "the_16_nearest_atoms_from_the_guest_by_charge_Å": {"+4, not settled": [["O", -1.38, -1.25, 0.04], ["O", 0.0, 0.06, 1.88], ["O", 0.02, 0.01, -1.9], ["O", 1.37, -1.39, -0.02], ["O", 1.46, 1.3, -0.08], ["O", -1.44, 1.33, 0.03], ["Zn", -0.47, -2.94, -0.15], ["Sn", -1.47, 1.56, 2.14], ["Zn", -1.43, -1.51, 2.22], ["Sn", 1.46, 1.52, -2.19], ["Zn", 1.41, -1.55, -2.22], ["Sn", 3.07, -0.14, -0.02], ["Sn", -3.09, -0.11, -0.04], ["O", -2.89, 0.02, 2.03], ["O", 2.88, -0.01, -2.08], ["Zn", 1.53, 3.05, 1.06]], "+3": [["O", -1.47, -1.29, 0.08], ["O", -0.05, 0.09, 2.03], ["O", 0.06, 0.04, -2.04], ["O", 1.52, 1.37, -0.11], ["O", 1.46, -1.45, -0.05], ["O", -1.54, 1.4, 0.06], ["Zn", -0.48, -2.91, -0.15], ["Zn", -1.42, -1.46, 2.21], ["Zn", 1.41, -1.51, -2.22], ["Sn", -1.47, 1.58, 2.15], ["Sn", 1.46, 1.55, -2.21], ["Sn", 3.07, -0.11, -0.02], ["Sn", -3.1, -0.08, -0.02], ["Zn", 1.57, 0.02, 3.21], ["O", -2.93, 0.07, 2.05], ["O", 2.91, 0.03, -2.09]], "+2": [["O", -1.03, -1.65, 0.3], ["O", 0.6, 0.11, -1.87], ["O", -1.01, 1.76, -0.02], ["O", 0.36, 0.08, 2.05], ["Zn", -1.19, 1.08, -1.9], ["Zn", 2.24, 0.11, 1.21], ["O", 2.09, -1.54, 0.04], ["O", 2.07, 1.74, 0.09], ["Sn", -0.96, -1.49, 2.37], ["Zn", -0.89, 1.68, 2.39], ["Sn", 1.96, -1.44, -2.05], ["Zn", 0.54, 3.15, 0.14], ["Zn", 0.5, -3.16, 0.15], ["Zn", 1.98, 1.69, -2.04], ["O", -2.4, 0.08, 2.38], ["O", 0.56, -2.9, -1.97]]}}}, "notes": {"on all the methods": ["Charges from +6 to 0 were calculated, in a supercell of 112 atoms whose images lie 12.2 Å apart. There, at one mean-value k-point, away from Γ, VASP relaxed 125 defect structures with PBEsol, and then, with r²SCAN, the best at each charge that the defect held. A relaxation stops, often at its first step in the second functional, once it is predicted to gain under 4 meV more in the first or 8 meV in the second (16 after its first step), and that gain is counted. One that runs out of steps may have up to 50 meV left. The size correction (after Kumagai and Oba) uses a static permittivity of 10.9. Of the structures in PBEsol, 48 began from random places, at charges of +5, +4, +3 and +2, and 14 of these came to no usable end. Where PBEsol left other forms near the best there, the lowest few were relaxed in r²SCAN too. Last, four in PBEsol began from the best structure of a nearby charge. That stage found no clearly lower state that is counted. Its best at +6 was so far from stable in PBEsol that it was taken no further.", "Only its likeliest places and some random ones were calculated, so a lower one may have been missed.", "A guest that takes a host atom's site, and leaves that atom between the others, can count as this defect too, but the search often misses such forms. The values aren't compared with those of the two as separate defects, which may cost less.", "Only the nearest neighbours are listed, so longer bonds may be left out.", "Every value leaves out spin–orbit coupling, which in r²SCAN hardly changes the host's gap.", "The host was relaxed with its symmetry kept. On a coarser k-mesh that both codes took, VASP's gap with the supercell's PAW files differs from our DFT code's in HSE06 by −0.052 eV (−1.6%), and in DD-RSH-CAM by −0.070 eV (−1.5%). The conduction-band bottom is set by our DFT code's gap, so depths below it from VASP's cells would change by as much against VASP's own.", "DD-RSH-CAM's share of exact exchange comes from the electronic permittivity in r²SCAN, and wasn't made self-consistent. Fitted to the screening in the random-phase approximation on r²SCAN's bands, its inverse range is 1.46 Å⁻¹.", "The search can still miss a lower structure. In 91 settled defects of a random sample, twelve further random starting structures at each charge that they held lowered the least energy at some Fermi level by over 0.1 eV in 11, in r²SCAN's first supercell. The median of those falls was 0.4 eV (17% of the gap), and the largest 1.9 eV. Counting unstable charges too, 27 of 424 states fell by over 0.1 eV. This record's values include no such further random structures.", "To scale any error here, 0.1 eV is 3.1% of this crystal's gap in HSE06. The tests and other runs of ours that the methods' notes cite mostly used earlier builds of the programs."], "on r²SCAN": ["Aligned by the mean electrostatic potential, HSE06's valence-band top lies 0.96 eV below r²SCAN's, and its conduction-band bottom 0.30 eV above r²SCAN's, whose gap is 2.01 eV with the supercell's settings. Unless it is said below, a deep level stays put while those edges move, so its depth changes by that edge's shift.", "With r²SCAN, VASP also relaxed the states that are stable or nearly so in a larger supercell, of 280 atoms whose images lie 16.2 Å apart, and corrected them likewise. That changed their energies by +0.16 eV at +4, +0.15 eV at +3 and +0.05 eV at +2. One more state was run in that cell, but at a charge of +5, a carrier that was held in the first cell didn't stay localised there by our test, which can be too strict, so its energy is less sure. The results include those changes, while the structures and the relaxation that follows a capture are the first cell's. Any other charge takes the change of the nearest one that was repeated. Counting from the valence-band top, the first cell alone gave (+4/+3) at 0.42 eV; (+3/+2) at 2.41 eV; (+2/+1) not settled; (+1/0) not settled. A still larger cell might move (+3/+2) and the formation energy by up to as much again, either way.", "The level (+2/+1) isn't given: a further electron may well be held like the one before it, but this method can't show how deeply. It isn't known whether the defect can turn negative.", "At a charge of +2, with four unpaired electrons and 91% of the atoms' spin on one Fe, it has 4 O at 1.97 to 2.09 Å, and one Zn atom has moved 1.4 Å away from it. At a charge of +3, with five unpaired electrons and 86% of the atoms' spin on one Fe, it has 6 O at 1.96 to 2.08 Å, and one Zn atom has moved 2.8 Å away from it. At a charge of +4, with two unpaired electrons and 88% of the atoms' spin on one Fe, it has 6 O at 1.86 to 1.96 Å, and one Zn atom has moved 2.8 Å away from it.", "These energies put the crystal 7 meV per atom above its competing phases of other formulas, which is within the functional's error, so it is taken as level with them, which narrows the chemical potentials' range or fixes them. From its element at 0 K, whatever else that would form, it costs 0.11 eV less.", "At a charge of +2 the defect can capture a hole from the valence-band top, which frees 2.30 eV. The atoms then rearrange, by 35.1 amu^½ Å in mass-weighted distance, and give 1.41 eV to phonons, so the emission peaks at 0.89 eV. Of that relaxation, 0.41 eV is the correction for the cell's size, mostly for the ions' polarisation beyond it. The motion and its forces are only those within the cell. An atom moves by 1.5 Å or more, even to the nearest copy of the final structure. Any error in HSE06's gap passes into these energies. So this capture's relaxation probably includes a step from one well to another, which one pair of parabolas doesn't describe, and no phonon energy, Huang–Rhys factor, barrier or width is given. This isn't the light of a transition within Fe's own d or f shells, which wasn't calculated. The hole is taken from its band's edge, though by this method it first traps itself in this crystal, by 0.42 eV, which would lower the zero-phonon line by as much. In our tests of an earlier version of this method in GaN, emission peaks were 0.15 to 0.9 eV too low, or 4 to 26% of its gap.", "At a charge of +5 at least one starting structure didn't settle, or moved atoms too far out for this cell, and is left out. Where Fe has a partly filled d or f shell, its levels are less sure, since r²SCAN misplaces such a shell. The spin isn't settled, since in the first supercell, with four unpaired electrons the charge of +4 lies only about 0.12 eV higher than with two. At a charge of +5 a state with one unpaired electron lay lowest in PBEsol, but had some of its charge in a band. So the one that was kept, with three unpaired electrons, may be an excited state, and that charge more stable than it seems.", "These further numbers aren't settled. States at a charge of +1 and 0 aren't counted, since some of the charge is in a band. If they are counted, then by r²SCAN's own states, at +5, +4, +3, +2, +1 and 0, (+2/+1) lies 0.31 eV inside the conduction band, and (+1/0) lies 0.91 eV inside the conduction band. A carrier in a wide orbital is counted from its band edge there, and moves with it from r²SCAN to HSE06. The energy of so spread an electron depends on the cell. At its one k-point, the perfect crystal's lowest empty level lies 0.71 eV above the conduction-band bottom.", "Whether a charge more negative than +1 is stable isn't known, since that turns on an energy that this method can't give.", "These numbers aren't settled, and are only for information. With the Fermi level at the valence-band top, the formation energy came out at −0.14 eV or less at a charge of +1 and 3.10 eV or less at 0. A bound isn't a run's energy, but that of the next charge with a weakly bound carrier added.", "O₂ is taken as no richer than at 1000 K and 1 bar, and all else is at 0 K. With the Fermi level less than 1.87 eV above the valence-band top its energy is below zero, so it would form until it had pushed the Fermi level back.", "At a charge of +5, where it isn't stable, the last carriers may be the band's own, which only so small a cell holds near the defect. The size correction reaches 3.8 eV in the first supercell, so the energy at a charge of +5 and +4 is less sure. The level (+4/+3) lies inside r²SCAN's own valence band, and would leave the gap if it moved with that edge to HSE06's. By this method, the last hole at a charge of +4 is bound hardly more deeply, if at all, than one that traps itself in the perfect crystal, which gains 0.42 eV with its self-interaction avoided. So it may belong or pass to the host, and that charge may not be stable. HSE06 often makes so wide a gap too narrow, by a few tenths of an eV or, in the widest, by over 2 eV, so levels may lie further from one edge or both than is given, and one just inside the true gap may be missed. The edges' error also passes into the formation energies of charged states, and of those with a shallow or localised carrier.", "The chemical potentials rest on energies at 0 K in r²SCAN, by our DFT code, of the elements, the host and any competing phases, each relaxed within its symmetry and searched for lower magnetic states in small cells. Those phases were picked from lists of known and predicted crystals by earlier calculations and learned potentials' estimates, so one may have been missed. Unmeasured cells that seem to be only the host with a little of the guest weren't counted.", "At a charge of +4 and +3 it has in effect taken one Zn's site in the first supercell, so the atom without a site is the host's."], "on HSE06": ["Our DFT code then relaxed the perfect cell and nine of the defect's structures in HSE06, on the same lattice. The perfect cell's atoms moved by up to 0.02 Å, which gained 0.13 eV, and the defect's structures were given the same moves beforehand. The valence-band top and the gap of 3.31 eV are HSE06's by our DFT code for the crystal's own cell, whose atoms were relaxed likewise, but on a k-mesh and with its symmetry kept. That widened the gap by 0.04 eV.", "At each structure's end our DFT code searched for a lower electronic state, with the net spin free. The atoms were held in that search, so it can miss a state that is lower only once they have moved. For the states that count it found none more than 0.03 eV lower.", "At a charge of +5 the defect was also relaxed from the structure and spin that it has in DD-RSH-CAM, which gave the state that counts, whose gain on relaxing is from there. At a charge of +4 the defect was also relaxed from the structure and spin that it has in DD-RSH-CAM, which gave no clearly lower state that it holds tightly.", "With r²SCAN, VASP also relaxed the states that are stable or nearly so in a larger supercell, of 280 atoms whose images lie 16.2 Å apart, and corrected them likewise. That changed their energies by +0.16 eV at +4, +0.15 eV at +3 and +0.05 eV at +2. One more state was run in that cell, but at a charge of +5, a carrier that was held in the first cell didn't stay localised there by our test, which can be too strict, so its energy is less sure. HSE06 wasn't run in that cell, and its energies at those charges are given the same changes. A still larger cell might move a level by up to as much again, either way. Any other charge takes the change of the nearest one that was repeated.", "As the Fermi level rises through the gap, the defect's charge seems to go from +3 to +2, then +1, then 0. (+3/+2) lies 2.17 eV above the valence-band top and 1.14 eV below the conduction-band bottom. (+2/+1) isn't settled: at a charge of +1, a further electron may well be held like the one before it, but this method can't show by how much. (+1/0) isn't settled: at a charge of +1, a further electron may well be held like the one before it, but this method can't show by how much. It isn't known whether the defect can turn negative.", "Counting from the valence-band top, the study from r²SCAN's energies, in HSE06's gap of 3.27 eV on r²SCAN's structure, has (+4/+3) at 0.40 eV; (+3/+2) at 2.30 eV; (+2/+1) not settled; (+1/0) not settled. Not all of that study's levels are settled.", "At a charge of +2, with four unpaired electrons and 90% of the atoms' spin on one Fe, it has 4 O at 1.98 to 2.08 Å, and one Zn atom has moved 1.4 Å away from it. At a charge of +3, with five unpaired electrons and 85% of the atoms' spin on one Fe, it has 6 O at 1.96 to 2.08 Å, and one Zn atom has moved 2.8 Å away from it.", "In HSE06 some of the charge is in a band at a charge of +1, so that state is left out.", "The defect's own relaxation in HSE06 gained 0.84 eV at +5, 0.05 eV at +4, 0.03 eV at +3 and 0.04 eV at +2.", "At a charge of +2 the defect can capture a hole from the valence-band top, which frees 2.17 eV. The atoms then rearrange, by 35.0 amu^½ Å in mass-weighted distance, and give 1.63 eV to phonons, so the emission peaks at 0.54 eV. Of that relaxation, 0.43 eV is the correction for the cell's size, mostly for the ions' polarisation beyond it. The motion and its forces are only those within the cell. An atom moves by 1.5 Å or more, even to the nearest copy of the final structure. Any error in HSE06's gap passes into these energies. So this capture's relaxation probably includes a step from one well to another, which one pair of parabolas doesn't describe, and no phonon energy, Huang–Rhys factor, barrier or width is given. This isn't the light of a transition within Fe's own d or f shells, which wasn't calculated. By these energies so much of what the capture frees goes to phonons that it would hardly give light, so its peak is only for information. This hybrid's light, as it's calculated here, wasn't checked against measurement.", "At a charge of +5 at least one starting structure didn't settle, or moved atoms too far out for this cell, and is left out. Where Fe has a partly filled d or f shell, its levels are less sure, since its starting structures and spins come from semilocal functionals, and a hybrid too can misplace such a shell.", "These further numbers aren't settled. A state at a charge of +1 isn't counted, since some of the charge is in a band. Another state at a charge of +5 isn't counted, since a carrier is held only weakly or loosely, and a distortion that wasn't calculated might trap it. If they are counted, then by HSE06's own states, at +5, +4, +3, +2 and +1, (+2/+1) lies 0.21 eV inside the conduction band, and the uncounted state at a charge of +5 misses being stable by 0.29 eV. The energy of so spread an electron depends on the cell. At its one k-point, the perfect crystal's lowest empty level lies 0.71 eV above the conduction-band bottom, and the electron gains up to 0.10 eV by exchange with itself.", "HSE06 often makes so wide a gap too narrow, by a few tenths of an eV or, in the widest, by over 2 eV, so levels may lie further from one edge or both than is given, and one just inside the true gap may be missed.", "At a charge of +3 it has in effect taken one Zn's site in the first supercell, so the atom without a site is the host's."], "on DD-RSH-CAM": ["Our DFT code then relaxed the perfect cell and eight of the defect's structures in DD-RSH-CAM, on the same lattice. The perfect cell's atoms moved by up to 0.04 Å, which gained 0.55 eV, and the defect's structures were given the same moves beforehand. The valence-band top and the gap of 4.78 eV are DD-RSH-CAM's by our DFT code for the crystal's own cell, whose atoms were relaxed likewise, but on a k-mesh and with its symmetry kept. That widened the gap by 0.08 eV. DD-RSH-CAM's share of exact exchange falls from 100% at short range to 24% at long range, which is the inverse of the crystal's electronic permittivity, and is half way between at 0.3 Å.", "At a charge of +5 the last holes include some on the host's atoms, up to 6.5 Å from the guest. Their level of 0.62 eV is hardly deeper, if at all, than that of a hole in the perfect crystal, which we estimate at 1.23 eV. So that charge isn't counted. Whether a charge more positive than +3 is stable isn't known.", "At each structure's end our DFT code searched for a lower electronic state, with the net spin free. The atoms were held in that search, so it can miss a state that is lower only once they have moved. At a charge of +5 the state that counts is that search's, with three unpaired electrons, and lies 1.52 eV below the state with one unpaired electron from which the search began, which is part of its gain on relaxing. At a charge of +4 the state that counts is that search's, with four unpaired electrons, and lies 1.48 eV below the state with two unpaired electrons from which the search began, which is part of its gain on relaxing.", "At a charge of +4 the defect was also relaxed from the structure and spin that it has in HSE06, which gave no clearly lower state that it holds tightly.", "With r²SCAN, VASP also relaxed the states that are stable or nearly so in a larger supercell, of 280 atoms whose images lie 16.2 Å apart, and corrected them likewise. That changed their energies by +0.16 eV at +4, +0.15 eV at +3 and +0.05 eV at +2. One more state was run in that cell, but at a charge of +5, a carrier that was held in the first cell didn't stay localised there by our test, which can be too strict, so its energy is less sure. DD-RSH-CAM wasn't run in that cell, and its energies at those charges are given the same changes. A still larger cell might move a level by up to as much again, either way. Any other charge takes the change of the nearest one that was repeated.", "As the Fermi level rises through the gap, the defect's charge seems to go from +5 to +3, then +2, then +1, then 0. (+5/+3) isn't settled, and came out 0.62 eV above the valence-band top and 4.16 eV below the conduction-band bottom. It takes more than one electron at once (negative U), and there the charge +4 lies 0.50 eV higher. (+3/+2) lies 3.70 eV above the valence-band top and 1.08 eV below the conduction-band bottom. (+2/+1) isn't settled: at a charge of +1, a further electron may well be held like the one before it, but this method can't show by how much. (+1/0) isn't settled: at a charge of +1, a further electron may well be held like the one before it, but this method can't show by how much. It isn't known whether the defect can turn negative.", "Counting from the valence-band top, the study from r²SCAN's energies, in HSE06's gap of 3.3 eV, has (+4/+3) at 0.40 eV; (+3/+2) at 2.30 eV; (+2/+1) not settled; (+1/0) not settled. That puts (+4/+3) 2.87 eV and (+3/+2) 0.97 eV below HSE06's conduction-band bottom. Not all of that study's levels are settled.", "At a charge of +2, with four unpaired electrons and 93% of the atoms' spin on one Fe, it has 4 O at 2.00 to 2.08 Å, and one Zn atom has moved 1.4 Å away from it. At a charge of +3, with five unpaired electrons and 88% of the atoms' spin on one Fe, it has 6 O at 1.96 to 2.06 Å, and one Zn atom has moved 2.8 Å away from it. At a charge of +5, with three unpaired electrons and 65% of the atoms' spin on one Fe, it has 6 O at 1.95 to 2.16 Å, and one Zn atom has moved 2.8 Å away from it.", "In DD-RSH-CAM some of the charge is in a band at a charge of +1, so that state is left out.", "The defect's own relaxation in DD-RSH-CAM gained 2.41 eV at +5, 1.56 eV at +4, 0.07 eV at +3 and 0.08 eV at +2.", "The following capture's numbers are only for information, and aren't settled, since one of its two states isn't counted as stable. At a charge of +5 the defect can capture an electron from the conduction-band bottom, which frees 3.66 eV. The atoms then move, by 3.7 amu^½ Å in mass-weighted distance, and give 0.46 eV to phonons, so the emission peaks at 3.20 eV. By the forces that set off that motion, the phonons' mean energy is 56 meV, and so the Huang–Rhys factor is 8.1. That makes the band 0.38 eV wide at half its height in the cold, and 0.42 eV at 300 K. The two states' parabolas cross 5.6 eV up, which is the classical barrier to capture without light. Any error in DD-RSH-CAM's gap passes into these energies. This capture is at the level (+5/+4), 1.12 eV above the valence-band top and 3.66 eV below the conduction-band bottom. That isn't among the levels above, since the state at a charge of +4 misses being stable by 0.50 eV where it comes nearest. In that state, with four unpaired electrons and 76% of the atoms' spin on one Fe, it has 6 O at 1.95 to 2.19 Å, and one Zn atom has moved 2.8 Å away from it.", "At a charge of +5 at least one starting structure didn't settle, or moved atoms too far out for this cell, and is left out. Where Fe has a partly filled d or f shell, its levels are less sure, since its starting structures and spins come from semilocal functionals, and a hybrid too can misplace such a shell. At a charge of +5 the correction for the cell's size is 2.8 eV. It takes the charge as a point, and hasn't been tested here at so high a charge, so what rests on that state is less sure than usual.", "These further numbers aren't settled. A state at a charge of +1 isn't counted, since some of the charge is in a band. If it is counted, then by DD-RSH-CAM's own states, at +5, +4, +3, +2 and +1, (+2/+1) lies 0.07 eV below the conduction-band bottom. The energy of so spread an electron depends on the cell. At its one k-point, the perfect crystal's lowest empty level lies 0.74 eV above the conduction-band bottom, and the electron gains up to 0.40 eV by exchange with itself.", "In our tests on oxides of Zn, Cd or main-group metals, DD-RSH-CAM's gap was usually wider than the measured one, in nine of them by 0.7 eV on average. So this gap may be too wide, and levels may lie nearer one edge or both than is given.", "The search can miss holes that are trapped on separate anions, and the hybrid was given a further start for them only where its notes say so, on one choice of atoms. So a state with several holes may lie lower than any here, by some tenths of an eV or more, which would move or add levels on the valence band's side.", "At a charge of +5 and +3 it has in effect taken one Zn's site in the first supercell, so the atom without a site is the host's."]}, "run_times": ["HSE06 single point, with a search for lower states, in our DFT code (112 atoms): 18 s on one H100.", "HSE06 relaxation, with a search for lower states, in our DFT code (112 atoms): 21 s on one H200.", "HSE06 band edges of the host in our DFT code (28 atoms): 30 s on 16 vCPUs (AMD EPYC).", "HSE06 relaxation of the host's own cell in our DFT code (28 atoms): 87 s on 8 vCPUs (AMD EPYC).", "HSE06 band edges of the host in our DFT code (28 atoms): 61 s on 8 vCPUs (AMD EPYC).", "HSE06 relaxation, with a search for lower states, in our DFT code, 9 runs (113 atoms): 723 to 5,590 s each on 16 vCPUs (AMD EPYC).", "DD-RSH-CAM single point, with a search for lower states, in our DFT code (112 atoms): 419 s on 16 vCPUs (AMD EPYC).", "DD-RSH-CAM relaxation, with a search for lower states, in our DFT code, 10 runs (112 to 113 atoms): 544 to 13,241 s each on 16 vCPUs (AMD EPYC).", "DD-RSH-CAM band edges of the host in our DFT code (28 atoms): 41 s on 16 vCPUs (AMD EPYC).", "DD-RSH-CAM relaxation of the host's own cell in our DFT code (28 atoms): 169 s on 8 vCPUs (Intel Xeon).", "DD-RSH-CAM band edges of the host in our DFT code (28 atoms): 123 s on 8 vCPUs (AMD EPYC).", "HSE06 single point, with a search for lower states, in our DFT code (113 atoms): 466 s on 16 vCPUs (AMD EPYC).", "HSE06 relaxation, with a search for lower states, in our DFT code (113 atoms): 32 s on one H100.", "DD-RSH-CAM single point, with a search for lower states, in our DFT code (113 atoms): 54 s on one H100.", "HSE06 single point of a reference in our DFT code (1 atoms): 72 s on 8 vCPUs (AMD EPYC).", "r²SCAN single point, with a search for lower states, in our DFT code, 4 runs (112 to 113 atoms): 63 to 199 s each on 16 vCPUs (AMD EPYC, AMD EPYC 9755, Intel Xeon).", "r²SCAN single point of a reference in our DFT code (1 atoms): 8 s on 8 vCPUs (AMD EPYC)."]}